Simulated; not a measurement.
{"formula": "ScSbTe3", "space_group": "Pnma", "property": "point defect", "of": {"defect": "interstitial Te"}, "method": {"name": "HSE06 supercell at one k-point, with the atoms held where r²SCAN+rVV10 left them after a search in PBEsol, and corrected for its size", "program": "VASP 6.6.1, with our DFT code for the band gap and the permittivities, and pydefect 0.10.1 for the correction", "known_error": "This sort of defect wasn't checked systematically, but donors' levels deeper than 0.1 eV were 0.3 eV from measured ones on average, and anion vacancies' 0.5 eV."}, "notes": ["Charges from 0 to −2 were calculated, in a supercell of 60 atoms whose images lie 10.5 Å apart. There, at one mean-value k-point, away from Γ, VASP relaxed nine defect structures with PBEsol, and then, with r²SCAN+rVV10, the best at each charge that the defect held. A relaxation stops, often at its first step in the second functional, once it is predicted to gain under 4 meV more in the first or 8 meV in the second, and that gain is counted. One that runs out of steps may have up to 50 meV left. The size correction (after Kumagai and Oba) uses a static permittivity of 19 to 35 by axis.", "Only its likeliest places were calculated, so a lower one may have been missed. Only the nearest neighbours are listed, so longer bonds may be left out.", "The remaining notes are on the crystal's structure and ground state.", "Without spin–orbit coupling, a narrow gap in r²SCAN+rVV10 of a compound of Sb, Te, Hg or Tl can be too wide as well as too narrow.", "With spin–orbit coupling a gap in r²SCAN+rVV10 is usually too narrow, so it needn't be nearer the real one than the gap without."], "caution": "Some of these results are doubtful; see the notes after them.", "values": {"host_band_gap_eV": 1.15, "stable_charges": [0, -2], "further_charges_may_be_stable": true, "transition_levels": [{"charges": "0/-2", "above_valence_band_eV": 0.9, "below_conduction_band_eV": 0.25}]}, "structure": {"cell": {"a": 10.54, "b": 4.187, "c": 14.708}, "sites": [["Sc", "4c", 0.1518, 0.25, 0.0357], ["Sb", "4c", 0.047, 0.25, 0.6447], ["Te", "4c", 0.1666, 0.25, 0.4688], ["Te", "4c", 0.2885, 0.25, 0.2102], ["Te", "4c", 0.4944, 0.25, 0.6212]], "relaxed_in": "r²SCAN+rVV10", "starting_structure": "a calculated one from the Alexandria database"}, "ground_state": {"method": "r²SCAN+rVV10", "program": "our DFT code", "energy_above_hull_meV_per_atom": 21, "magnetic_order": "none"}, "notes_on_the_results": {"notes": ["VASP then ran HSE06 on three of the defect's structures and on the perfect cell, with the atoms held. Those are the states that were stable in r²SCAN or might become so, and the hybrid hasn't tested any other charge. The valence-band top is the perfect cell's highest level, moved by r²SCAN's step from its k-point to the true top, and the gap of 1.2 eV is HSE06's by our DFT code. These values leave out spin–orbit coupling, which narrows the ground state's gap by 0.16 eV.", "As the Fermi level rises through the gap, the defect's charge goes from 0 to −2. (0/−2) lies 0.90 eV above the valence-band top and 0.25 eV below the conduction-band bottom. It takes more than one electron at once (negative U), and there the charge −1 lies 0.15 eV higher. No positive state was found to be stable in the gap.", "Counting from the valence-band top, the study from r²SCAN+rVV10's energies, in the same gap, has (0/−2) at 0.80 eV.", "At a charge of −2, it has 1 Sc at 2.93 Å, 1 Sb at 2.93 Å and 5 Te at 3.06 to 3.43 Å. At a charge of 0, it has 3 Te at 2.72 to 3.31 Å and 2 Sc at 2.75 to 3.02 Å, and one Te atom has moved 1.2 Å away from it.", "No run was made at a positive charge, since the search stops where PBEsol shows no level of the defect's own for more holes, so such a state isn't ruled out. That near the conduction-band bottom, and at so high a charge, (0/−2) may not lie in the gap at all, given the error of the correction for the cell's size.", "The remaining notes are on the crystal's structure and ground state.", "The ground state's band edges weren't searched for again with spin–orbit coupling, so its gap with that may be too wide."]}, "run_times": {"this_property": ["Our DFT code, r²SCAN single point, 2 runs (20 atoms): 11 s (16 k-points) and 35 s (60 k-points) on 4 vCPUs.", "Our DFT code, r²SCAN single point with band energies, 2 runs (20 atoms, 48 k-points): 9 s (bands at 12 k-points) and 27 s (bands at 75 k-points) on 16 vCPUs (AMD EPYC).", "Our DFT code, r²SCAN single point with band energies (20 atoms, 32 k-points, bands at 4 k-points): 28 s on 4 vCPUs (Intel Xeon 6975P-C).", "Our DFT code, HSE06 single point with band energies (20 atoms, 24 k-points, bands at 5 k-points): 6.2 min on 32 vCPUs (AMD EPYC).", "Our DFT code, r²SCAN DFPT Γ-point phonons, permittivity and Born charges with their ground state (20 atoms, 48 k-points, 180-point k-mesh for the density and further k-points of its own for the field's response): 19 s on one H100 GPU.", "Our DFT code, r²SCAN DFPT Γ-point phonons with their ground state (20 atoms, 144 k-points): 6.0 min on 16 vCPUs (AMD EPYC).", "pydefect, finite-size charge corrections, 8 runs: 2 to 3 s each on 4 vCPUs, summing to 21 s.", "Its runs, timed or not, include those on the perfect crystal, and the semilocal search for the defect's structures."]}}